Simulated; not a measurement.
{"formula": "NaLi4AuO4", "space_group": "C2/m", "property": "band gap", "method": {"name": "HSE06, without phonons or spin–orbit coupling, but for the values that name the coupling", "program": "dft", "known_error": "In our one test on a compound with trivalent Cu, Ag or Au, the mixed-valent AgO, HSE06's gap was a few tenths of an eV narrower than the measured one, though it often overstates other metals' gaps between d levels."}, "notes": ["If this gap lies between the filled and the empty d levels of Au, excitations within that shell can absorb light far below it.", "The change that spin–orbit coupling makes to the gap is from HSE06 made self-consistent with it.", "Coordinates of k are in the reciprocal axes of the conventional cell."], "structure": {"cell": {"a": 4.748, "b": 9.73, "c": 4.748, "beta": 99.46}, "sites": [["Na", "2a", 0, 0, 0], ["Li", "4g", 0, 0.2785, 0], ["Li", "4h", 0, 0.2132, 0.5], ["Au", "2d", 0, 0.5, 0.5], ["O", "8j", 0.2236, 0.349, 0.7356]], "relaxed_in": "r²SCAN", "starting_structure": "a calculated one, made by putting other elements into a structure from the Materials Project or the Crystallography Open Database and relaxing it with the learned potential PET-OMat"}, "values": {"band_gap_eV": 3.42, "gap_type": "direct", "valence_top_at": "zone-boundary point k = (0, 1, 0.5)", "conduction_bottom_at": "zone-boundary point k = (0, 1, 0.5)", "least_direct_gap_eV": 3.42, "band_gap_with_spin_orbit_eV": 3.49, "least_direct_gap_with_spin_orbit_eV": 3.49}, "ground_state": {"method": "r²SCAN", "program": "dft", "energy_above_hull_meV_per_atom": 3, "band_gap_eV": 2.1, "band_gap_with_spin_orbit_eV": 2.15, "magnetic_order": "none"}, "notes_on_the_results": {"notes": ["In hindsight, the test on AgO probably shows no error of HSE06's."]}, "run_times": {"this_property": ["HSE06 single point with band energies, 2 runs (10 atoms): 4 s (36 k-points, bands at 1 k-point) and 7 s (90 k-points, bands at 5 k-points) on 16 vCPUs (AMD EPYC).", "HSE06+SOC single point with band energies (10 atoms, 36 k-points, bands at 1 k-point): 24 s on 16 vCPUs (Intel Xeon).", "Together these used 9.3 vCPU-minutes."]}}